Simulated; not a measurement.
{"formula": "Rb3AgNp2O9", "space_group": "P-3m1", "property": "spin–orbit splittings at the band edges", "method": {"name": "r²SCAN with spin–orbit coupling", "program": "dft", "known_error": "In our tests on 11 semiconductors with no atom heavier than tellurium, r²SCAN's split-off energies were typically 5% under the measured ones (in Carrier and Wei, arXiv:cond-mat/0403409), while its gaps are usually too narrow, and its spin splittings have had only one test against measurement (Sakano et al., arXiv:1205.3005)."}, "notes": ["The bands, and so the gap, were made self-consistent with spin–orbit coupling, with no atom moved.", "The crystal has an inversion, which with time reversal keeps every level twofold, so no band's spins are split.", "The remaining notes are on the crystal's structure and ground state.", "The ground state's two gaps alone don't show whether spin–orbit coupling has inverted the bands.", "Where empty 5f levels set the gap, that in r²SCAN can be far narrower than a hybrid functional's, and we haven't tested it against measurement.", "With spin–orbit coupling a gap in r²SCAN is usually too narrow, unless the bands are inverted, so it needn't be nearer the real one than the gap without."], "values": {"r²SCAN_gap_without_the_coupling_eV": 0.55, "r²SCAN_gap_with_the_coupling_eV": 0.21, "valence_top_at": "A", "conduction_bottom_at": "A", "valence_spin_splitting_meV": 0, "valence_spin_splitting_coefficient_α_eV_Å": 0, "conduction_spin_splitting_meV": 0, "conduction_spin_splitting_coefficient_α_eV_Å": 0}, "structure": {"cell": {"a": 6.1, "c": 7.552}, "sites": [["Rb", "1a", 0, 0, 0], ["Rb", "2d", "1/3", "2/3", 0.3511], ["Ag", "1b", 0, 0, 0.5], ["Np", "2d", "1/3", "2/3", 0.84], ["O", "3e", 0.5, 0, 0], ["O", "6i", 0.183, 0.817, 0.6941]], "relaxed_in": "r²SCAN", "starting_structure": "a calculated one from the Alexandria database"}, "ground_state": {"method": "r²SCAN", "program": "dft", "energy_above_hull_meV_per_atom": 77, "magnetic_order": "none"}, "notes_on_the_results": {"notes": ["Without the coupling, neither edge is a threefold level that lies clear of the other bands, so no split-off energy is given."]}, "run_times": {"this_property": ["r²SCAN+SOC single point with band energies (15 atoms, 100 k-points, with a search for the band edges over many further k-points): 97 s on 16 vCPUs (Intel Xeon)."]}}